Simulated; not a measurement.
{"formula": "Cu3Ag", "space_group": "C2/m", "property": "optical response and colour of a metal", "method": {"name": "r²SCAN", "program": "dft", "known_error": "In our tests on 21 metals, its reflectance near 633 nm missed the measured one by 4 percentage points in the median, but by 19 to 28 in copper, TiN and AuAl₂, and in an earlier test by 38 in VN."}, "notes": ["The spectrum is that of independent particles, without local fields or spin–orbit coupling. The free electrons' damping isn't calculated, but taken as 0.1 eV. The transitions between bands are smeared by 0.1 eV, and their lifetimes, which would smooth peaks and dips, are left out.", "A reflectance is a flat surface's at normal incidence, and the colour is that of its mirror reflection in daylight. They and ε are means over polarisations. The film is free-standing and has that mean ε, and the sunlight is AM1.5G. The sphere is far smaller than the wavelength, and a value for a range is a mean over photon energy.", "r²SCAN puts the filled d bands of Cu and Ag too high, so any transitions from them begin too low, in a true metal by some tenths of an eV.", "The lowest plasmon is taken as the first energy at which ε₁ rises through zero with an ε₂ under 2, or under 5 if that zero is sharp."], "caution": "The crystal's structure or ground state is in some doubt; see the notes after the results.", "values": {"unscreened_plasma_energy_of_free_electrons_eV": 8.65, "least_unscreened_plasma_energy_over_polarisations_eV": 8.49, "polarisation_of_plasmon_and_onset": "none, as they are those of the mean ε", "lowest_plasmon_eV": null, "interband_onset_eV": null, "reflectance_percent": {"450 nm": 56, "550 nm": 67, "633 nm": 76, "650 nm": 79}, "permittivity_at_633_nm": {"ε1": -11, "ε2": 6.2}, "interband_ε2": {"0.5 eV": 18, "0.75 eV": 4.6, "1 eV": 2.0, "1.25 eV": 1.1, "1.5 eV": 0.67, "2 eV": 5.6, "3 eV": 6.3, "5 eV": 5.2}, "plasmonic_quality_−ε1/ε2_at_633_nm": 1.7, "colour_CIELAB": {"L*": 86, "a*": 2, "b*": 10, "C*": 10}, "sunlight_absorbed_by_an_opaque_piece_percent": 18, "daylight_through_a_10_nm_film_percent": 44, "width_of_hyperbolic_range_eV": 0.0, "absorption_of_a_small_sphere_in_water_um2_per_um3": {"400 to 700 nm": 31, "700 to 1350 nm": 0.9}, "mean_interband_ε2_from_800_to_2500_nm": 3.6}, "structure": {"cell": {"a": 11.142, "b": 2.686, "c": 8.816, "beta": 127.95}, "sites": [["Cu", "2a", 0, 0, 0], ["Cu", "2d", 0, 0.5, 0.5], ["Cu", "4i", 0.134, 0, 0.3897], ["Cu", "4i", 0.2572, 0, 0.7423], ["Ag", "4i", 0.3832, 0, 0.1379]], "relaxed_in": "r²SCAN", "starting_structure": "a calculated one from the Open Quantum Materials Database"}, "ground_state": {"method": "r²SCAN", "program": "dft", "energy_above_hull_meV_per_atom": 100, "magnetic_order": "none"}, "notes_on_the_results": {"notes": ["The free electrons' plasma energy is 8.65 eV (8.8 along b, 8.7 at 51° from a and 8.5 at 13° from c). The mean ε₁ first rises through zero at 8.69 eV, but with an ε₂ of 2.2 that is too damped to count as a plasmon. With such a loss a zero counts only if its width is under a fifth of its energy, and this one's width is more than that energy. The mean ε has no plasmon up to 23 eV.", "Up to 8 eV, the mean ε₂ of the transitions between bands has local peaks of 6.5 at 2.4 eV and 6.8 at 4.4 eV. It is already over 1 at 0.3 eV, the lowest energy that is looked at, so no onset is given. But it falls under 1 higher up. Counting only energies below 5 eV, it stays there longest from 1.28 eV, and that stretch ends at 1.64 eV.", "Between 0.5 and 5 eV, a small sphere of it in water absorbs with its most prominent peak at 3.65 eV, where its cross-section for each volume is 65 μm² per μm³ and ε is −1.8 + 5.4i for the polarisation that absorbs most. By 5 eV that cross-section has risen further, to 98. The sphere's plasmon needs ε₁ near −3.5 and a small ε₂.", "The remaining notes are on the crystal's structure and ground state.", "Another structure of this formula, one from OQMD in space group P4/nmm, lies 42 meV per atom below the crystal."]}, "run_times": {"this_property": ["r²SCAN single point with independent-particle optics (8 atoms, 576 k-points, 288-point k-mesh for the optics, 113 bands, k·p interpolation between the k-points): 3.8 min on 4 vCPUs (Intel Xeon)."]}}